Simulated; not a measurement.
{"formula": "Sr5Mn5O13", "space_group": "P4/m", "property": "phonon spectrum", "method": {"name": "harmonic phonons by finite displacements in r²SCAN+U", "program": "The DFT code for the forces and phonopy 4.13 for the interpolation, with our own scripts for the force constants and sums", "known_error": "In our tests of r²SCAN on magnetic insulators, mostly with a U, the highest optical frequency at Γ, without any longitudinal shift, was typically 1% from the measured one and at worst 35% (17 crystals), and the entropy, which lacks the spins' part, up to 22% too low (4)."}, "notes": ["The force constants are from frozen waves at 10 distinct wavevectors, on a superlattice that is at least 15 Å across.", "Its magnetic state has less symmetry than its space group, as has any distortion that comes with it, which can split modes, and where it makes two kinds of one named point, the softer is listed.", "The LO–TO splitting is from Born charges and ε∞ found by perturbation theory with PBEsol+U, on the crystal as relaxed in PBEsol+U, with a U of 3.9 eV on Mn, so the longitudinal modes and the highest frequency are less sure than the rest.", "The optical frequencies at Γ are without the shift of the longitudinal modes.", "The sums over the modes are given whether or not the crystal survives to each temperature, and leave out anharmonicity, thermal expansion and the spins' part.", "An instability between the calculated wavevectors could be missed, as could a weak one to a uniform strain.", "The Debye temperature is that of a Debye spectrum with the same mean frequency, and can lie far from the usual one, which rests on the sound waves.", "The dispersion's lines are in the reciprocal axes of the conventional cell, and run from Γ up to the wave that doubles the primitive cell. A point with * is interpolated, which is least sure for the lowest branches, and can make a real mode imaginary. At ζ = 0 the longitudinal modes have their shift for that direction. The moments make some equivalent directions unlike. Each line is only one of those, and its indices don't say which.", "The remaining notes are on the crystal's structure and ground state.", "In our tests on oxides, the gap in r²SCAN with a U missed measured ones by 0.5 eV on average, and was about as often too wide as too narrow.", "r²SCAN+U can choose the wrong magnetic order, or give one to a crystal that really has none."], "structure": {"cell": {"a": 8.622, "c": 3.812}, "sites": [["Sr", "1a", 0, 0, 0], ["Sr", "4j", 0.2177, 0.3846, 0], ["Mn", "1d", 0.5, 0.5, 0.5], ["Mn", "4k", 0.0985, 0.6942, 0.5], ["O", "1c", 0.5, 0.5, 0], ["O", "4j", 0.0877, 0.6677, 0], ["O", "4k", 0.0981, 0.2136, 0.5], ["O", "4k", 0.2901, 0.5728, 0.5]], "relaxed_in": "r²SCAN+U (U = 1.7 eV on Mn)", "starting_structure": "a measured one from the Crystallography Open Database"}, "values": {"has_imaginary_modes": false, "highest_frequency_cm-1": 741, "optical_frequencies_at_gamma_cm-1": [94, 100, 101, 102, 124, 126, 127, 129, 143, 144, 150, 161, 163, 165, 167, 175, 175, 187, 192, 192, 199, 200, 204, 221, 225, 233, 242, 246, 251, 272, 274, 288, 296, 309, 310, 310, 324, 328, 329, 331, 333, 333, 343, 346, 354, 359, 364, 366, 381, 428, 440, 454, 457, 485, 530, 538, 544, 544, 548, 551, 556, 568, 616, 625, 626, 685], "highest_longitudinal_frequency_at_gamma_cm-1": 721, "frequencies_at_zone_boundary_cm-1": {"X": [67, 75, 75, 75, 99, 104, 104, 116, 119, 124, 130, 134, 138, 144, 147, 158, 168, 174, 176, 179, 189, 191, 193, 195, 208, 217, 225, 229, 231, 243, 248, 255, 261, 269, 287, 288, 300, 314, 321, 326, 328, 334, 335, 336, 337, 341, 343, 351, 354, 377, 386, 417, 427, 434, 452, 461, 484, 526, 541, 548, 549, 554, 555, 569, 605, 619, 626, 646, 686], "M": [79, 79, 82, 94, 106, 106, 108, 108, 120, 120, 121, 138, 138, 149, 161, 163, 163, 164, 164, 177, 183, 187, 188, 201, 212, 214, 223, 231, 239, 240, 244, 261, 263, 275, 277, 287, 304, 309, 312, 324, 327, 333, 334, 336, 338, 340, 347, 349, 351, 391, 393, 415, 431, 432, 453, 459, 483, 531, 540, 542, 548, 551, 551, 566, 600, 623, 630, 637, 692], "Z": [83, 85, 119, 122, 123, 127, 131, 131, 133, 136, 141, 146, 156, 156, 158, 158, 172, 176, 180, 181, 185, 188, 202, 202, 203, 241, 255, 258, 264, 264, 266, 267, 269, 289, 292, 293, 318, 322, 323, 325, 326, 351, 351, 359, 377, 386, 392, 400, 402, 412, 418, 429, 454, 464, 466, 478, 479, 489, 518, 537, 549, 553, 556, 570, 672, 673, 678, 703, 737], "R": [84, 90, 102, 116, 119, 128, 128, 131, 134, 140, 143, 144, 151, 153, 158, 163, 166, 168, 174, 179, 192, 200, 206, 213, 231, 231, 232, 242, 242, 263, 267, 279, 288, 297, 301, 304, 305, 318, 324, 328, 328, 350, 353, 359, 375, 380, 392, 400, 401, 406, 427, 435, 444, 459, 472, 479, 480, 490, 517, 533, 541, 553, 564, 570, 668, 671, 687, 704, 735], "A": [89, 91, 108, 110, 111, 117, 130, 130, 139, 141, 143, 143, 145, 146, 161, 163, 164, 168, 179, 179, 199, 200, 212, 223, 225, 227, 231, 246, 248, 249, 274, 287, 288, 293, 294, 294, 300, 314, 321, 327, 338, 357, 358, 358, 375, 380, 392, 394, 401, 408, 428, 429, 456, 461, 461, 479, 485, 490, 515, 526, 552, 555, 557, 571, 661, 686, 690, 690, 737]}, "dispersion_cm-1": {"(ζ, 0, 0)": {"ζ = 0": [0, 0, 0, 94, 101, 102, 105, 124, 126, 127, 129, 143, 149, 150, 161, 163, 165, 175, 175, 175, 187, 192, 192, 199, 204, 204, 221, 225, 233, 243, 248, 251, 272, 274, 288, 296, 309, 309, 321, 324, 329, 329, 331, 333, 343, 346, 347, 354, 359, 365, 381, 403, 428, 440, 454, 463, 485, 533, 544, 544, 548, 551, 556, 568, 605, 616, 626, 646, 685], "ζ = 1/4*": [38, 41, 60, 91, 94, 103, 106, 114, 120, 128, 133, 140, 147, 150, 153, 161, 170, 172, 174, 179, 187, 188, 193, 196, 208, 217, 220, 223, 232, 239, 251, 254, 267, 273, 288, 290, 302, 314, 322, 327, 328, 329, 333, 335, 342, 342, 345, 354, 355, 370, 385, 409, 428, 436, 454, 461, 484, 529, 542, 547, 548, 553, 555, 568, 606, 615, 627, 645, 686], "ζ = 1/2": [67, 75, 75, 75, 99, 104, 104, 116, 119, 124, 130, 134, 138, 144, 147, 158, 168, 174, 176, 179, 189, 191, 193, 195, 208, 217, 225, 229, 231, 243, 248, 255, 261, 269, 287, 288, 300, 314, 321, 326, 328, 334, 335, 336, 337, 341, 343, 351, 354, 377, 386, 417, 427, 434, 452, 461, 484, 526, 541, 548, 549, 554, 555, 569, 605, 619, 626, 646, 686]}, "(ζ, ζ, 0)": {"ζ = 0": [0, 0, 0, 94, 101, 102, 105, 124, 126, 127, 129, 143, 149, 150, 161, 165, 166, 172, 175, 175, 187, 192, 192, 200, 204, 205, 221, 225, 233, 242, 248, 251, 272, 275, 288, 296, 309, 309, 319, 324, 329, 331, 332, 333, 343, 346, 347, 354, 359, 365, 381, 402, 428, 440, 456, 459, 485, 530, 544, 544, 548, 551, 556, 568, 601, 622, 626, 649, 685], "ζ = 1/4*": [49, 57, 85, 92, 94, 100, 105, 114, 120, 121, 132, 135, 143, 148, 159, 164, 166, 167, 176, 177, 187, 187, 192, 201, 207, 212, 226, 227, 228, 242, 247, 260, 262, 277, 286, 289, 304, 313, 317, 322, 327, 335, 335, 337, 340, 342, 345, 353, 355, 374, 388, 415, 427, 432, 456, 460, 484, 530, 543, 546, 547, 550, 555, 570, 608, 612, 631, 644, 691], "ζ = 1/2": [79, 79, 82, 94, 106, 106, 108, 108, 120, 120, 121, 138, 138, 149, 161, 163, 163, 164, 164, 177, 183, 187, 188, 201, 212, 214, 223, 231, 239, 240, 244, 261, 263, 275, 277, 287, 304, 309, 312, 324, 327, 333, 334, 336, 338, 340, 347, 349, 351, 391, 393, 415, 431, 432, 453, 459, 483, 531, 540, 542, 548, 551, 551, 566, 600, 623, 630, 637, 692]}, "(0, 0, ζ)": {"ζ = 0": [0, 0, 0, 96, 100, 101, 103, 124, 126, 127, 129, 143, 144, 150, 161, 163, 165, 167, 175, 175, 192, 192, 192, 199, 200, 204, 221, 225, 233, 242, 246, 251, 272, 274, 296, 309, 309, 310, 324, 327, 329, 329, 331, 333, 333, 343, 354, 359, 364, 366, 381, 412, 428, 440, 454, 457, 487, 530, 538, 544, 545, 548, 551, 568, 616, 625, 626, 685, 721], "ζ = 1/4*": [80, 81, 100, 101, 107, 118, 125, 127, 129, 133, 135, 147, 147, 148, 149, 167, 168, 175, 185, 186, 189, 198, 207, 223, 224, 224, 231, 241, 244, 244, 263, 264, 270, 286, 289, 290, 291, 302, 317, 319, 327, 329, 332, 339, 363, 370, 378, 382, 390, 392, 396, 421, 437, 449, 459, 460, 497, 506, 532, 541, 555, 561, 564, 571, 661, 666, 668, 722, 726], "ζ = 1/2": [83, 85, 119, 122, 123, 127, 131, 131, 133, 136, 141, 146, 156, 156, 158, 158, 172, 176, 180, 181, 185, 188, 202, 202, 203, 241, 255, 258, 264, 264, 266, 267, 269, 289, 292, 293, 318, 322, 323, 325, 326, 351, 351, 359, 377, 386, 392, 400, 402, 412, 418, 429, 454, 464, 466, 478, 479, 489, 518, 537, 549, 553, 556, 570, 672, 673, 678, 703, 737]}}, "density_of_states": {"bin_width_cm-1": 40, "percent_of_modes": [0, 1, 8, 13, 10, 9, 8, 8, 10, 7, 4, 4, 3, 6, 3, 1, 3, 2, 1]}, "mean_frequency_cm-1": 315, "mean_frequency_by_element_cm-1": {"Sr": 142, "Mn": 298, "O": 388}, "debye_temperature_of_the_mean_frequency_K": 604, "widest_gap_cm-1": 19, "branch_groups": [{"branches": 64, "range_cm-1": [0, 574], "kinetic_energy_percent": {"O": 54, "Sr": 23, "Mn": 23}}, {"branches": 5, "range_cm-1": [593, 741], "kinetic_energy_percent": {"O": 93}}], "zero_point_energy_meV_per_atom": 58.5, "vibrational_free_energy_meV_per_atom": {"50 K": 58, "100 K": 57, "200 K": 47, "298 K": 29, "600 K": -63, "1000 K": -242}, "vibrational_entropy_J_per_K_mol_atoms": {"50 K": 1.1, "100 K": 4.9, "200 K": 13.7, "298 K": 21.1, "600 K": 36.6, "1000 K": 48.9}, "isochoric_heat_capacity_J_per_K_mol_atoms": {"50 K": 2.9, "100 K": 8.8, "200 K": 16.6, "298 K": 20.2, "600 K": 23.5, "1000 K": 24.4}, "isochoric_specific_heat_at_298_K_J_per_g_K": 0.504, "mean_on_site_force_constant_N_per_m": {"Sr": 119, "Mn": 334, "O": 167}, "rms_displacement_along_one_axis_at_298_K_Å": {"Sr": 0.076, "Mn": 0.057, "O": 0.084}, "rms_displacement_along_one_axis_at_0_K_Å": {"Sr": 0.039, "Mn": 0.035, "O": 0.058}, "rms_displacement_by_axis_at_298_K_Å": {"Sr": {"c": 0.072, "perpendicular to c": 0.078}, "Mn": {"c": 0.054, "perpendicular to c": 0.058}, "O": {"c": 0.077, "perpendicular to c": 0.087}}}, "ground_state": {"method": "r²SCAN+U", "program": "dft", "energy_above_hull_meV_per_atom": 4, "magnetic_order": "antiferromagnetic"}, "notes_on_the_results": {"notes": ["The zone's boundary is listed only where a wave doubles the cell. The softest mode there has 55% of its kinetic energy on Sr, 25% on Mn and 20% on O, and moves the atoms mostly perpendicular to c. Sr moves furthest.", "The forces are those of its calculated antiferromagnetic order at 0 K."]}, "run_times": {"this_property": ["r²SCAN+U single point, 271 runs (spin-polarised): from 63 s (46 atoms, 4×4×4 k-mesh) to 6.4 min (92 atoms, 32 k-points) on 16 vCPUs, summing to 16 h.", "PBEsol+U single point, 4 runs (46 atoms, spin-polarised): from 14 s (18 k-points) to 43 s (128 k-points) on 16 vCPUs (AMD EPYC), summing to 1.7 min.", "PBEsol+U search for the lowest filling of the orbitals (46 atoms, 9 k-points, spin-polarised, light settings): 18 s on 4 vCPUs (AMD EPYC).", "PBEsol+U relaxation (46 atoms, 32 k-points, spin-polarised, 6 steps): 49 s on 16 vCPUs (AMD EPYC).", "PBEsol+U single point with band energies, 2 runs (46 atoms, 75 k-points, spin-polarised): 73 s (bands at 29 k-points) and 78 s (bands at 48 k-points) on 16 vCPUs (AMD EPYC).", "PBEsol+U DFPT permittivity and Born charges with their ground state (46 atoms, 45 k-points, 128-point k-mesh for the field's response in a reduced basis, spin-polarised): 21 min on 32 vCPUs (Intel Xeon).", "phonopy, phonon spectrum and thermal properties from given force constants (23 atoms): 7 s on 4 vCPUs (AMD EPYC).", "phonopy, phonon density of states from given force constants (23 atoms): 4 s on 4 vCPUs (AMD EPYC).", "phonopy, phonon dispersion from given force constants (23 atoms): 2 s on 4 vCPUs (AMD EPYC).", "Together these used 262 vCPU-hours."]}}